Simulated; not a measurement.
{"formula": "CsHgTaCl6", "space_group": "P312", "property": "relaxed structure and formation energy", "method": {"name": "r²SCAN+rVV10", "program": "our DFT code"}, "notes": ["A learned potential took the relaxation's first steps, and DFT finished it. No distortion of lower symmetry was looked for, except any that an order of spins or orbitals brings, so the crystal may be unstable against one.", "The values with spin–orbit coupling rest on a further run, with no atom moved. All the others leave it out. In our tests on six compounds, our DFT code and VASP differed by 0.01 eV per atom on average in the coupling's effect on the formation energy.", "The hull is built from a list of measured and predicted phases of these elements, in the same method. Most of those were relaxed by a learned potential and then loosely by DFT, which in a few left the potential's cell as it was.", "In our tests the cohesive energies of 22 transition metals missed by 0.4 eV per atom on average, and a compound carries its elements' errors in proportion.", "Our list of phases has no other structure of this formula, so none was compared.", "The gap of a halide in r²SCAN+rVV10 is typically 25 to 35% too narrow, by our tests.", "With spin–orbit coupling a gap in r²SCAN+rVV10 is usually too narrow, so it needn't be nearer the real one than the gap without."], "values": {"formation_energy_eV_per_atom": -1.576, "energy_above_hull_meV_per_atom": 135, "cohesive_energy_eV_per_atom": 3.55, "band_gap_eV": 1.8, "gap_is_direct": false, "least_direct_gap_eV": 1.84, "density_g_per_cm3": 3.71, "volume_Å3_per_atom": 36.14, "magnetic_order": "none", "formation_energy_with_spin_orbit_eV_per_atom": -1.564, "band_gap_with_spin_orbit_eV": 1.69, "least_direct_gap_with_spin_orbit_eV": 1.73, "dimensions_of_bonding": 3, "is_polar": false, "nearest_neighbours_Å": {"Ta–Cl": 2.36, "Hg–Cl": 3.38, "Cs–Cl": 3.47}, "neighbours": {"Cs": "6 Cl at 3.47 Å", "Hg": "6 Cl at 3.38 Å", "Ta": "6 Cl at 2.36 Å [TaCl₆ octahedron]", "Cl": "1 Ta at 2.36 Å, 1 Hg at 3.38 Å and 1 Cs at 3.47 Å"}, "lowest_mixture_of_other_formulas": [{"formula": "CsTaCl6", "space_group": "C2/c", "share_of_atoms": 0.889, "formation_energy_eV_per_atom": -1.925, "structure_is_from": "the Materials Project"}, {"formula": "Hg", "share_of_atoms": 0.111}], "energy_above_that_mixture_meV_per_atom": 135}, "structure": {"cell": {"a": 7.971, "c": 5.911}, "sites": [["Cs", "1a", 0, 0, 0], ["Hg", "1d", "1/3", "2/3", 0.5], ["Ta", "1f", "2/3", "1/3", 0.5], ["Cl", "6l", 0.4236, 0.0919, 0.7293]], "relaxed_in": "r²SCAN+rVV10", "before_relaxation": {"source": "a calculated one from the Alexandria database", "space_group": "P312", "cell": {"a": 8.172, "c": 6.401}, "sites": [["Cs", "1a", 0, 0, 0], ["Hg", "1d", "1/3", "2/3", 0.5], ["Ta", "1f", "2/3", "1/3", 0.5], ["Cl", "6l", 0.4259, 0.0992, 0.7139]]}}, "notes_on_the_results": {"notes": ["Through its 6 Cl, Hg shares edges with 3 Ta. Through its 6 Cl, Ta shares edges with 3 Hg. That count leaves out Cs.", "The formation energy is relative to bcc Cs, solid Hg, bcc Ta and Cl₂ molecules.", "No moments survive from a start with parallel spins.", "The band gap is indirect, from a point near k = (0.33, 0.33, 0.46) to a point near k = (0, 0, 0.44). The least direct gap lies at L. Here k is in the reciprocal axes of the conventional cell."], "on_the_method": {"known_error": "On compounds with a large volume per atom in our tests, it missed measured formation enthalpies by 0.06 eV per atom and volumes by 1.7% on average. Its competing phases and elements may have used any of our builds. Put on one zero, their energies agreed within 0.13 meV per atom in nine of ten, but about one magnetic run in fifty ended in another state."}}, "run_times": {"relaxation_and_ground_state": ["The learned potential PET-MAD, first guess at the structure, which DFT may not use (9 atoms): 9 s on 4 vCPUs (AMD EPYC).", "Our DFT code, r²SCAN+rVV10 single point, 2 runs (9 atoms): 9 s (24 k-points) and 30 s (36 k-points, spin-polarised) on 4 vCPUs (Intel Xeon).", "Our DFT code, r²SCAN+rVV10 relaxation (9 atoms, 36 k-points, 7 steps): 35 s on 4 vCPUs (Intel Xeon).", "Our DFT code, r²SCAN+rVV10 relaxation (9 atoms, 175 k-points, 2 steps): 6 s on 16 vCPUs (AMD EPYC).", "Our DFT code, r²SCAN+rVV10 single point with band energies, 3 runs (9 atoms, 36 k-points): from 11 s (bands at 7 k-points) to 35 s (bands at 39 k-points) on 4 vCPUs (Intel Xeon), summing to 67 s.", "Our DFT code, r²SCAN+rVV10+SOC single point with band energies, 2 runs (9 atoms, 24 k-points): 13 s (bands at 11 k-points) and 21 s (with a search for the band edges over many further k-points) on 16 vCPUs (Intel Xeon).", "Together these used 21 vCPU-minutes."]}}